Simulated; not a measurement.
{"formula": "CoO", "space_group": "P6_3mc", "property": "altermagnetism and spin splitting", "method": {"name": "r²SCAN+U (U = 2.3 eV on Co)", "program": "dft", "known_error": "Its classing of a given order agreed with a second analysis for all 137 antiferromagnets in our tests, so it is as sure as the calculated order and structure."}, "notes": ["These values belong to the calculated collinear order, which may well not be the real one, and another order would have others.", "The remaining notes are on the crystal's structure and ground state.", "A non-collinear magnetic order, of which none was calculated, may be lower.", "In our tests on oxides, the gap in r²SCAN with a U missed measured ones by 0.5 eV on average, and was about as often too wide as too narrow.", "r²SCAN+U can choose the wrong magnetic order, or give one to a crystal that really has none."], "caution": "The crystal's structure or ground state is in some doubt; see the notes after the results.", "values": {"is_altermagnet": false, "largest_spin_moment_within_a_sphere_μB": 2.46, "best_other_order_less_best_altermagnet_meV_per_magnetic_atom": -34}, "measured": ["Measured on CoO (NaCl type): ordered moment 3.8 μB (for Co, low temperature, type 2 structure, moment 11.5 deg from [001], neutron diffraction).", "Measured on CoO (NaCl type, Fm-3m): ordered moment 3.8 μB (for Co, extrapolated to 0 K)."], "structure": {"cell": {"a": 3.246, "c": 5.233}, "sites": [["Co", "2b", "1/3", "2/3", 0], ["O", "2b", "1/3", "2/3", 0.3799]], "relaxed_in": "r²SCAN+U (U = 2.3 eV on Co)", "starting_structure": "a calculated one from the Materials Project"}, "ground_state": {"method": "r²SCAN+U", "program": "dft", "energy_above_hull_meV_per_atom": 0, "magnetic_order": "antiferromagnetic"}, "notes_on_the_results": {"notes": ["In the calculated order, spins are opposed in 2/3 of the Co–Co pairs at 3.22 Å and in 2/3 at 3.25 Å. The real crystal's pattern can be another.", "It isn't an altermagnet, since a translation takes one spin's atoms to the other's, which makes the two spins' bands the same at every k-point. Of the orders that were searched, the best altermagnet lies 34 meV per Co higher. That compares the best order of each sort on the structure and k-points of the search's rougher runs, and so leaves out what each gains by relaxing.", "The remaining notes are on the crystal's structure and ground state.", "The lowest calculated mixture of competing phases rests on the fitted energy of Co, with which that metal's compounds are usually off by 0.1 eV for each of its atoms, and seldom by over 0.3. Alloys and other metal-rich compounds of Co are left out in r²SCAN+U, and one of them might lower the mixture."]}}